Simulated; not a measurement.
{"formula": "BaMg2Au2", "space_group": "I4/mmm", "property": "relaxed structure and formation energy", "method": {"name": "r²SCAN", "program": "our DFT code", "known_error": "On alloys and other crystals with few anions or none in our tests, it missed measured formation enthalpies by 0.05 eV per atom and volumes by 1.5% on average. Its competing phases and elements may have used any of our builds. Put on one zero, their energies agreed within 0.13 meV per atom in nine of ten, but about one magnetic run in fifty ended in another state."}, "notes": ["A learned potential took the relaxation's first steps, and DFT finished it. No distortion of lower symmetry was looked for, except any that an order of spins or orbitals brings, so the crystal may be unstable against one.", "The values with spin–orbit coupling rest on a further run, with no atom moved. All the others leave it out. In our tests on six compounds, our DFT code and VASP differed by 0.01 eV per atom on average in the coupling's effect on the formation energy.", "The hull is built from a list of measured and predicted phases of these elements, in the same method. Most of those were relaxed by a learned potential and then loosely by DFT, which in a few left the potential's cell as it was.", "In our tests the cohesive energies of 22 transition metals missed by 0.4 eV per atom on average, and a compound carries its elements' errors in proportion.", "The states at the Fermi level are averaged over about 0.1 eV.", "The formation energy is relative to bcc Ba, hcp Mg and fcc Au.", "Our list of phases has no other structure of this formula, so none was compared."], "values": {"formation_energy_eV_per_atom": -0.65, "energy_above_hull_meV_per_atom": 0, "cohesive_energy_eV_per_atom": 3.11, "band_gap_eV": 0.0, "states_at_fermi_level_per_eV_per_atom": 0.42, "unenhanced_sommerfeld_coefficient_mJ_per_K2_per_mol_of_atoms": 0.99, "density_g_per_cm3": 7.63, "volume_Å3_per_atom": 25.25, "magnetic_order": "none", "formation_energy_with_spin_orbit_eV_per_atom": -0.662, "band_gap_with_spin_orbit_eV": 0.0, "states_at_fermi_level_with_spin_orbit_per_eV_per_atom": 0.43, "dimensions_of_bonding": 3, "is_polar": false, "nearest_neighbours_Å": {"Mg–Au": 2.77, "Ba–Au": 3.51}, "neighbours": {"Ba": "8 Au at 3.51 Å and 8 Mg at 3.88 Å", "Mg": "4 Au at 2.77 Å, 4 Mg at 3.16 Å and 4 Ba at 3.88 Å [distorted cuboctahedron]", "Au": "4 Mg at 2.77 Å, 1 Au at 3.05 Å and 4 Ba at 3.51 Å"}, "lowest_mixture_of_other_formulas": [{"formula": "Ba2Mg12Au7", "space_group": "P-6", "share_of_atoms": 0.6, "formation_energy_eV_per_atom": -0.553, "structure_is_from": "Alexandria"}, {"formula": "BaMgAu2", "space_group": "Pnma", "share_of_atoms": 0.229, "formation_energy_eV_per_atom": -0.728, "structure_is_by_analogy": true}, {"formula": "BaAu", "space_group": "Pnma", "share_of_atoms": 0.171, "formation_energy_eV_per_atom": -0.789, "structure_is_from": "the Materials Project"}], "energy_above_that_mixture_meV_per_atom": -17}, "structure": {"cell": {"a": 4.463, "c": 12.674}, "sites": [["Ba", "2a", 0, 0, 0], ["Mg", "4d", 0, 0.5, 0.25], ["Au", "4e", 0, 0, 0.3797]], "relaxed_in": "r²SCAN", "before_relaxation": {"source": "a calculated one from the Open Quantum Materials Database", "space_group": "I4/mmm", "cell": {"a": 4.535, "c": 12.473}, "sites": [["Ba", "2a", 0, 0, 0], ["Mg", "4d", 0, 0.5, 0.25], ["Au", "4e", 0, 0, 0.3792]]}}, "notes_on_the_results": {"notes": ["The relaxed crystal is itself among the listed phases, one from OQMD.", "No lower state came from starting with parallel spins. The first, coarse run had moments, which died in the relaxation."]}, "run_times": {"relaxation_and_ground_state": ["The learned potential PET-MAD, first guess at the structure, which DFT may not use (5 atoms): 13 s on 4 vCPUs (AMD EPYC).", "Our DFT code, r²SCAN single point, 5 runs (5 atoms): from 7 s (243 k-points, light settings) to 11 s (243 k-points, spin-polarised, light settings) on 4 vCPUs (AMD EPYC), summing to 50 s.", "Our DFT code, r²SCAN relaxation, 2 runs (5 atoms, 288 k-points, spin-polarised): 22 s (6 steps) and 23 s (5 steps) on 4 vCPUs (AMD EPYC).", "Our DFT code, r²SCAN single point with band energies (5 atoms, 400 k-points, bands at 172 k-points): 15 s on 4 vCPUs (AMD EPYC).", "Our DFT code, r²SCAN single point with density of states (5 atoms, 147 k-points, 1,176-point k-mesh for the density of states): 16 s on 4 vCPUs (AMD EPYC).", "Our DFT code, r²SCAN+SOC single point with density of states (5 atoms, 147 k-points, 1,176-point k-mesh for the density of states): 15 s on 16 vCPUs (AMD EPYC).", "Together these used 13 vCPU-minutes."]}}